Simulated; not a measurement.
{"formula": "VCoSi", "space_group": "P2_1/m", "property": "relaxed structure and formation energy", "method": {"name": "r²SCAN", "program": "dft", "known_error": "On magnetic metals in our tests, it missed measured formation enthalpies by 0.08 eV per atom and volumes by 2% on average. Its competing phases and elements may have used any of our builds. Put on one zero, their energies agreed within 0.13 meV per atom in nine of ten, but about one magnetic run in fifty ended in another state."}, "notes": ["A learned potential took the relaxation's first steps, and DFT finished it. No distortion of lower symmetry was looked for, except any that an order of spins or orbitals brings, so the crystal may be unstable against one.", "In our tests the cohesive energies of 22 transition metals missed by 0.4 eV per atom on average, and a compound carries its elements' errors in proportion.", "The states at the Fermi level are averaged over about 0.1 eV.", "A label such as V1 counts that element's sites, in the structure's order.", "The formation energy is relative to bcc V, ferromagnetic fcc Co (lower in r²SCAN than its usual form) and diamond Si.", "r²SCAN puts the magnetic metals Cr, Fe and Co too low in energy beside many of their compounds, so one that has been made can seem unstable, most of all where that element is among its competing phases. In our tests, the formation energies of CoSb, Co₂P, Zr₂Co, HfCo₂, FeGe, FeSi and Cr₃Si lay about 0.1 to 0.2 eV per atom above measured ones, but those of Pt's alloys with Cr or Fe (CrPt₃, FePt, FePt₃ and Fe₃Pt) lay about as far below.", "r²SCAN can give a metal moments that are too large, or that the real one lacks, and can choose the wrong order."], "values": {"formation_energy_eV_per_atom": -0.521, "energy_above_hull_meV_per_atom": 30, "cohesive_energy_eV_per_atom": 5.21, "band_gap_eV": 0.0, "states_at_fermi_level_per_eV_per_atom": 0.44, "unenhanced_sommerfeld_coefficient_mJ_per_K2_per_mol_of_atoms": 1.03, "density_g_per_cm3": 6.43, "volume_Å3_per_atom": 11.88, "magnetic_order": "antiferromagnetic", "kind_of_order_is_decided_in_this_method": true, "net_moment_μB_per_formula_unit": 0.0, "dimensions_of_bonding": 3, "is_polar": false, "nearest_neighbours_Å": {"Co–Si": 2.23, "V–Si": 2.48}, "neighbours": {"V1": "5 Si (1 at 2.48, 2 at 2.50 and 2 at 2.54 Å), 7 Co at 2.60 to 2.85 Å and 3 V (1 at 3.02, 1 at 3.05 and 1 at 3.15 Å)", "V2": "5 Si (2 at 2.50 and 3 at 2.51 Å), 5 Co (2 at 2.69, 2 at 2.78 and 1 at 2.80 Å) and 5 V at 3.02 to 3.15 Å", "V3": "5 Si (2 at 2.51, 1 at 2.52 and 2 at 2.53 Å), 6 Co at 2.65 to 2.89 Å and 4 V (1 at 3.05, 2 at 3.06 and 1 at 3.13 Å)", "Co1": "4 Si (1 at 2.24, 1 at 2.26 and 2 at 2.29 Å), 3 Co (1 at 2.48 and 2 at 2.55 Å) and 5 V (2 at 2.65, 1 at 2.68 and 2 at 2.74 Å) [distorted cuboctahedron]", "Co2": "4 Si (2 at 2.23, 1 at 2.27 and 1 at 2.28 Å), 2 Co at 2.58 Å and 6 V at 2.60 to 2.80 Å [distorted cuboctahedron]", "Co3": "4 Si (1 at 2.24, 2 at 2.26 and 1 at 2.28 Å), 1 Co at 2.48 Å and 7 V at 2.69 to 2.89 Å", "Si1": "5 Co (3 at 2.26 and 2 at 2.29 Å) and 4 V (1 at 2.48, 1 at 2.52 and 2 at 2.53 Å)", "Si2": "3 Co (2 at 2.24 and 1 at 2.27 Å) and 6 V (2 at 2.50 and 4 at 2.51 Å)", "Si3": "4 Co (2 at 2.23 and 2 at 2.28 Å) and 5 V (2 at 2.50, 1 at 2.51 and 2 at 2.54 Å)"}, "shortest_distances_of_other_pairs_Å": {"Si–Si": 3.38}, "lowest_mixture_of_other_formulas": [{"formula": "Co2VSi", "space_group": "Fm-3m", "share_of_atoms": 0.5, "formation_energy_eV_per_atom": -0.465, "structure_is_from": "the Materials Project"}, {"formula": "V5Si3", "space_group": "I4/mcm", "share_of_atoms": 0.333, "formation_energy_eV_per_atom": -0.622, "structure_is_from": "the Materials Project"}, {"formula": "CoSi", "space_group": "P2_13", "share_of_atoms": 0.167, "formation_energy_eV_per_atom": -0.479, "structure_is_from": "the Materials Project"}], "energy_above_that_mixture_meV_per_atom": -2}, "measured": ["Measured on VCoSi (Pnma): volume 12.23 Å³/atom (293 K, diffraction)."], "structure": {"cell": {"a": 5.933, "b": 3.547, "c": 10.161, "beta": 90.34}, "sites": [["V", "2e", 0.0147, 0.25, 0.2047], ["V", "2e", 0.5259, 0.25, 0.1218], ["V", "2e", 0.6598, 0.25, 0.4207], ["Co", "2e", 0.0087, 0.25, 0.5899], ["Co", "2e", 0.1418, 0.25, 0.9596], ["Co", "2e", 0.6405, 0.25, 0.705], ["Si", "2e", 0.2356, 0.25, 0.4122], ["Si", "2e", 0.2711, 0.25, 0.7498], ["Si", "2e", 0.7642, 0.25, 0.9181]], "relaxed_in": "r²SCAN", "before_relaxation": {"source": "a calculated one from the Alexandria database", "space_group": "P2_1/m", "cell": {"a": 5.986, "b": 3.543, "c": 10.246, "beta": 90.37}, "sites": [["V", "2e", 0.0167, 0.25, 0.2069], ["V", "2e", 0.5281, 0.25, 0.1183], ["V", "2e", 0.6563, 0.25, 0.4226], ["Co", "2e", 0.0091, 0.25, 0.5906], ["Co", "2e", 0.1433, 0.25, 0.9596], ["Co", "2e", 0.6395, 0.25, 0.7051], ["Si", "2e", 0.2365, 0.25, 0.4135], ["Si", "2e", 0.2722, 0.25, 0.7497], ["Si", "2e", 0.764, 0.25, 0.9162]]}}, "notes_on_the_results": {"notes": ["The hull is built from a list of measured and predicted phases of these elements, in the same method. Most of those were relaxed by a learned potential and then loosely by DFT, which in a few left the potential's cell as it was. Where a further search of such a phase's structure and magnetic order ended lower and lowers the hull, that result counts.", "The crystal lies 30 meV per atom above another structure of this formula, a measured one (COD 8102916) in space group Pnma. That structure has a formation energy of −0.551 eV per atom and 11.9 Å³ per atom, and is listed with 12 atoms in its primitive cell."]}, "run_times": {"relaxation_and_ground_state": ["The learned potential PET-OMat, first guess at the structure, which DFT may not use (18 atoms): 9 s on 4 vCPUs (AMD EPYC).", "r²SCAN single point (18 atoms, 48 k-points, spin-polarised): 3.8 min on 4 vCPUs (Intel Xeon).", "r²SCAN single point, 5 runs (36 atoms, 84 k-points, spin-polarised, light settings): 93 s to 7.6 min each on 16 vCPUs, summing to 25 min.", "r²SCAN relaxation, 2 runs (18 atoms, 180 k-points, spin-polarised): 82 s (6 steps) and 3.0 min (5 steps) on 16 vCPUs (Intel Xeon).", "r²SCAN single point (18 atoms, 150 k-points, light settings): 29 s on 4 vCPUs (Intel Xeon).", "r²SCAN single point, 55 runs (spin-polarised): from 14 s (18 atoms, 150 k-points, light settings) to 5.2 min (36 atoms, 84 k-points, light settings) on 16 vCPUs, summing to 54 min.", "r²SCAN single point with band energies (18 atoms, 440 k-points, bands at 306 k-points, spin-polarised): 1.8 min on 16 vCPUs (AMD EPYC).", "Together these used 23 vCPU-hours."]}}